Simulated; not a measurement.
{"conductor": "Ir (fcc)", "space_group": "Fm-3m (225)", "shape": "a free-standing (110) film", "atoms_in_the_bare_cut's_repeat": "Ir3", "nominal_thickness_nm_at_r²SCAN's_lattice": 0.41, "series": ["The (110) films of Ir (fcc)"], "about": "The ballistic conductance counts the channels that are open along the current, with the atoms at rest. It's the most that this perfect periodic structure could pass, with ideal contacts, and isn't a resistivity: a real line conducts far less once it's longer than a mean free path, and roughness can scatter its surface's states most.", "method": "Plane-wave PAW DFT in VASP, in r²SCAN, PBEsol, RPBE and PBEsol+SOC, at 450 eV, with the datasets Ir, about 15 Å of vacuum and no dipole correction. The structure is r²SCAN's, and in PBEsol and RPBE it's scaled evenly to that method's own bulk volume, without being relaxed again. PBEsol+SOC adds spin–orbit coupling to PBEsol's converged potential, without further self-consistency. The self-consistent run, which gives the work function, has a Gaussian smearing of 0.06 eV, and k-points that span 60 Å or more. In its fixed potential we took the bands and their slopes at 1564 k-points in r²SCAN, on a mesh that is 3 times as fine near the Fermi level. Our own script then continued each level linearly across its cell of that mesh, found the chemical potential at 300 K, and averaged the number of open channels over the electrons' energies. The bulk's values are calculated likewise, along the same direction. The nominal thickness is that of a layer that holds the conductor's atoms at the bulk's mean volume for an atom. The excess energy is at 0 K, over as much of the bulk crystal as its atoms make. 1 fΩ m² is 10⁻¹⁵ Ω m², and one quantum is 77.5 µS.", "structure_found_by": "It's a flat cut through the crystal. It keeps r²SCAN's bulk lattice along its plane, in the shortest repeat. PBEsol relaxed all its atoms, both as cut and from a shaken start with no symmetry. The shaken one ended no lower, to within 4 meV, so r²SCAN then relaxed the other. Longer repeats and other packings weren't searched, so it needn't be the lowest form, and a real film might reconstruct or break up. r²SCAN's relaxation has 0.1 eV of smearing, and k-points that span 40 Å or more. With those it also tried a start with parallel moments and one with mixed signs. No moment of 0.1 μB stayed that lowers the cell by 3 meV, so the final runs start with no spin.", "tests": "Our sums gave free electrons' exact conductance within 1% in one, two and three dimensions, but they can miscount at a node or a small gap, usually upwards, unless the mesh there is very fine. Several metals' bulk conductances are within about 1% of those that a second code, our DFT code, gave by another method, and CoSi's and CuAl2's within 3%. A finer mesh moved most tested bulks' by at most about 1%. In seven films, of Cu, Ru, Mo, NiAl, MoP, CoSi and NbAs, a cutoff of 600 eV, 5 Å more vacuum, denser k-points or a finer mesh for the bands moved r²SCAN's conductance by at most 1.1%, its excess energy by 0.4% and its work function by 0.03 eV (0.7%). ", "lab_check": "The conductance hasn't been checked against measurements. The work functions missed our check, on 24 clean faces of ten elements, in films of 1.5 nm or more, against Derry, Kern and Worth's recommended values (as arXiv:1902.07811 quotes them). On average r²SCAN's were 0.28 eV (5.9%) off, PBEsol's 0.20 eV (4.2%) and RPBE's 0.41 eV (8.7%), mostly too low, where our mark was 5%. Their changes between faces were 38 to 43% off, against a mark of 35%, though about 89% had the right sign.", "results": {"r²SCAN": {"ballistic_conductance_along": {"[1-10]": {"in_quanta_of_2e2_over_h_per_nm_of_width": 8.4, "per_area_of_the_cross_section_per_fOhm_m2": 1.59, "the_bulk's_per_fOhm_m2": 2.01, "over_the_bulk's": 0.794, "quanta_with_the_chemical_potential_shifted_by_eV": {"-0.2": 8.51, "-0.1": 7.82, "+0.1": 11.1, "+0.2": 11.9}, "conductivity_over_the_bulk's_if_all_states_had_one_lifetime": 0.63}, "[001]": {"in_quanta_of_2e2_over_h_per_nm_of_width": 7.11, "per_area_of_the_cross_section_per_fOhm_m2": 1.35, "the_bulk's_per_fOhm_m2": 2.02, "over_the_bulk's": 0.666, "quanta_with_the_chemical_potential_shifted_by_eV": {"-0.2": 5.7, "-0.1": 5.32, "+0.1": 10.4, "+0.2": 10.1}, "conductivity_over_the_bulk's_if_all_states_had_one_lifetime": 0.364}}, "density_of_states_at_the_chemical_potential_per_eV_and_atom_of_the_conductor": 1.6, "the_bulk's_density_of_states": 0.876, "work_function_eV": 4.75, "excess_energy_eV_per_atom": 1.34, "excess_energy_per_nominal_surface_J_m2": 3.07}, "PBEsol": {"lengths_scaled_by": 0.9951, "ballistic_conductance_along": {"[1-10]": {"in_quanta_of_2e2_over_h_per_nm_of_width": 8.34, "per_area_of_the_cross_section_per_fOhm_m2": 1.59, "the_bulk's_per_fOhm_m2": 2.04, "over_the_bulk's": 0.778, "quanta_with_the_chemical_potential_shifted_by_eV": {"-0.2": 7.95, "-0.1": 7.75, "+0.1": 11.5, "+0.2": 12.1}, "conductivity_over_the_bulk's_if_all_states_had_one_lifetime": 0.605}, "[001]": {"in_quanta_of_2e2_over_h_per_nm_of_width": 7.52, "per_area_of_the_cross_section_per_fOhm_m2": 1.43, "the_bulk's_per_fOhm_m2": 2.06, "over_the_bulk's": 0.696, "quanta_with_the_chemical_potential_shifted_by_eV": {"-0.2": 5.68, "-0.1": 5.61, "+0.1": 11.1, "+0.2": 10.5}, "conductivity_over_the_bulk's_if_all_states_had_one_lifetime": 0.381}}, "density_of_states_at_the_chemical_potential_per_eV_and_atom_of_the_conductor": 1.59, "the_bulk's_density_of_states": 0.895, "work_function_eV": 4.89, "excess_energy_eV_per_atom": 1.433, "excess_energy_per_nominal_surface_J_m2": 3.32}, "RPBE": {"lengths_scaled_by": 1.0091, "ballistic_conductance_along": {"[1-10]": {"in_quanta_of_2e2_over_h_per_nm_of_width": 8.49, "per_area_of_the_cross_section_per_fOhm_m2": 1.6, "the_bulk's_per_fOhm_m2": 1.99, "over_the_bulk's": 0.8, "quanta_with_the_chemical_potential_shifted_by_eV": {"-0.2": 8.28, "-0.1": 7.72, "+0.1": 11.4, "+0.2": 11.8}, "conductivity_over_the_bulk's_if_all_states_had_one_lifetime": 0.621}, "[001]": {"in_quanta_of_2e2_over_h_per_nm_of_width": 7.39, "per_area_of_the_cross_section_per_fOhm_m2": 1.39, "the_bulk's_per_fOhm_m2": 2.01, "over_the_bulk's": 0.691, "quanta_with_the_chemical_potential_shifted_by_eV": {"-0.2": 5.8, "-0.1": 5.44, "+0.1": 10.7, "+0.2": 9.96}, "conductivity_over_the_bulk's_if_all_states_had_one_lifetime": 0.369}}, "density_of_states_at_the_chemical_potential_per_eV_and_atom_of_the_conductor": 1.79, "the_bulk's_density_of_states": 0.967, "work_function_eV": 4.65, "excess_energy_eV_per_atom": 1.152, "excess_energy_per_nominal_surface_J_m2": 2.59}, "PBEsol+SOC": {"lengths_scaled_by": 0.9951, "ballistic_conductance_along": {"[1-10]": {"in_quanta_of_2e2_over_h_per_nm_of_width": 7.24, "per_area_of_the_cross_section_per_fOhm_m2": 1.38, "the_bulk's_per_fOhm_m2": 1.94, "over_the_bulk's": 0.711, "quanta_with_the_chemical_potential_shifted_by_eV": {"-0.2": 7.45, "-0.1": 7.13, "+0.1": 8.53, "+0.2": 10.4}, "conductivity_over_the_bulk's_if_all_states_had_one_lifetime": 0.484}, "[001]": {"in_quanta_of_2e2_over_h_per_nm_of_width": 5.57, "per_area_of_the_cross_section_per_fOhm_m2": 1.06, "the_bulk's_per_fOhm_m2": 1.95, "over_the_bulk's": 0.545, "quanta_with_the_chemical_potential_shifted_by_eV": {"-0.2": 5.32, "-0.1": 5.35, "+0.1": 6.49, "+0.2": 7.04}, "conductivity_over_the_bulk's_if_all_states_had_one_lifetime": 0.276}}, "density_of_states_at_the_chemical_potential_per_eV_and_atom_of_the_conductor": 1.32, "the_bulk's_density_of_states": 0.91}}, "agreement_on_the_conductance_per_area": {"[1-10]": {"range_across_methods_as_percent_of_their_mean": 14, "it_is": "below the bulk's in every method"}, "[001]": {"range_across_methods_as_percent_of_their_mean": 28, "it_is": "below the bulk's in every method"}}, "inside_the_film": {"about": "In r²SCAN. The shares of the conductance along [1-10] weigh each state by its projections on the atoms' spheres, which favour d orbitals.", "layers": 3, "spacings_of_the_top_layers_in_the_bulk_and_here_A": [[1.362, 1.247], [1.362, 1.247]], "percent_of_the_conductance_by_layer_from_the_top": [["Ir", 33.4], ["Ir", 33.3], ["Ir", 33.4]]}, "structure_in_r²SCAN": {"repeat_A": [[2.724, 0.0, 0.0], [0.0, 3.8524, 0.0]], "currents'_directions": {"[1-10]": [1.0, 0.0, 0.0], "[001]": [0.0, 1.0, 0.0]}, "atoms_A": [["Ir", 0.0, 0.0, 7.603], ["Ir", 1.362, 1.926, 8.85], ["Ir", 0.0, 0.0, 10.097]]}, "run_times": ["r²SCAN relaxation of a bulk crystal, in VASP, 2 runs (1 atoms): 13 to 29 s each on 16 vCPUs (AMD EPYC).", "r²SCAN bands of a bulk crystal, in VASP (1 atoms): 200 s on 16 vCPUs (AMD EPYC).", "PBEsol relaxation of a bulk crystal, in VASP, 2 runs (1 atoms): 6 to 26 s each on 16 vCPUs (AMD EPYC).", "PBEsol bands of a bulk crystal, in VASP (1 atoms): 95 s on 16 vCPUs (AMD EPYC).", "RPBE relaxation of a bulk crystal, in VASP, 2 runs (1 atoms): 7 to 15 s each on 16 vCPUs (AMD EPYC).", "RPBE bands of a bulk crystal, in VASP (1 atoms): 379 s on 16 vCPUs (AMD EPYC).", "PBEsol bands with spin–orbit coupling of a bulk crystal, in VASP (1 atoms): 740 s on 16 vCPUs (AMD EPYC).", "PBEsol relaxation of a film, in VASP, 2 runs (3 atoms): 37 to 62 s each on 16 vCPUs (AMD EPYC).", "r²SCAN relaxation of a film, in VASP (3 atoms): 58 s on 16 vCPUs (Intel Xeon).", "r²SCAN single point of a film, in VASP, 2 runs (3 atoms): 170 to 291 s each on 16 vCPUs (AMD EPYC).", "r²SCAN bands of a film, in VASP (3 atoms): 1,151 s on 16 vCPUs (Intel Xeon).", "r²SCAN single point of a bulk crystal, in VASP (1 atoms): 80 s on 16 vCPUs (AMD EPYC).", "PBEsol bands of a film, in VASP (3 atoms): 486 s on 16 vCPUs (Intel Xeon).", "PBEsol single point of a bulk crystal, in VASP (1 atoms): 35 s on 16 vCPUs (Intel Xeon).", "RPBE bands of a film, in VASP (3 atoms): 552 s on 16 vCPUs (AMD EPYC).", "RPBE single point of a bulk crystal, in VASP (1 atoms): 23 s on 16 vCPUs (Intel Xeon).", "PBEsol bands with spin–orbit coupling of a film, in VASP (3 atoms): 2,113 s on 16 vCPUs (Intel Xeon)."]}